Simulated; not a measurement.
{"formula": "ZrSiO4", "space_group": "I4_1/amd", "property": "a dopant's or impurity's charge states, levels and formation energy", "of": {"defect": "Co on Si's site"}, "series": ["Guests on Si's site in ZrSiO4 (I4_1/amd)", "Co on Si's site in different crystals"], "results": {"r²SCAN": {"method": {"name": "r²SCAN supercell at one k-point, searched from several starting structures in PBEsol, corrected for its size, and set against HSE06's band edges", "program": "VASP 6.6.1 for the supercells and the alignment of the band edges, and our DFT code for the host's permittivities, gap in HSE06 and competing phases, with our own scripts for the search, the relaxations and the size correction", "known_error": "As it's run here, against 45 measured levels of 3d metals on a site (19 in Si or Ge), this method was 0.21 eV off on average, or 17% of the gap (101% at worst), and mostly too high, where guessing mid-gap is 24% off. Any that it didn't find in the gap (8) count as at its edge. That missed our pass mark, since it often mistook the change from one guest to another. As it's run here, 30 levels of 3d metals were 0.19 eV from measured ones on average, or 22% of their mean depth, and mostly too high. Any that it didn't find in the gap (1) count as at its edge. The tests of the method as it's run here weren't blind: the calculation, and our rules for which values count, were refined after results on those cases had been seen, though nothing was fitted to them. With earlier builds and no larger supercell, a blind test passed our mark on 28 levels of Ti to Cu, nearly all in tetrahedral semiconductors, whose depths were 0.18 eV from measured ones on average (21% of the mean depth), though both in gaps of over 3.5 eV were 0.8 eV too high. Formation energies were checked only for 8 interstitial 3d metals in Si, and were 0.43 eV (16%) from measured ones on average, and mostly too low.", "formation_energies": "They are VASP's, and aren't shifted to our DFT code's, since no repeat in that code gave one. Only one of the host's elements is set by our DFT code's formation energy of the host. VASP's PAW files here are lighter, and on 247 binary compounds such files' formation energies differed from our DFT code's by 2% on average, but by up to 0.6 eV an ion in oxides."}, "values": {"stable_charges": null, "transition_levels": null, "formation_energy_with_fermi_level_at_valence_band_top_eV": null, "formation_energy_with_fermi_level_in_mid_gap_eV": null}}, "HSE06": {"method": {"name": "HSE06 supercell at one k-point, with the atoms relaxed from where r²SCAN left them after a search in PBEsol, and also from where the other hybrid did, and corrected for its size", "program": "Our DFT code, after the semilocal runs in VASP 6.6.1, with our own scripts for the search, the relaxations and the size correction", "known_error": "As it's run here, against 45 measured levels of 3d metals on a site (19 in Si or Ge), this method was 0.18 eV off on average, or 16% of the gap (101% at worst), where guessing mid-gap is 24% off. Any that it didn't find in the gap (7) count as at its edge. That missed our pass mark, since it often mistook the change from one guest to another. As it's run here, 30 levels of 3d metals were 0.18 eV from measured ones on average, or 21% of their mean depth. Any that it didn't find in the gap (5) count as at its edge. The tests of the method as it's run here weren't blind: the calculation, and our rules for which values count, were refined after results on those cases had been seen, though nothing was fitted to them."}, "values": {"stable_charges": null, "transition_levels": null}}, "DD-RSH-CAM": {"method": {"name": "DD-RSH-CAM supercell at one k-point, with the atoms relaxed from where r²SCAN left them after a search in PBEsol, and also from where the other hybrid did, and corrected for its size", "program": "Our DFT code, after the semilocal runs in VASP 6.6.1, with our own scripts for the search, the relaxations and the size correction", "known_error": "As it's run here, against 42 measured levels of 3d metals on a site (19 in Si or Ge), this method was 0.23 eV off on average, or 19% of the gap (89% at worst), where guessing mid-gap is 24% off. Any that it didn't find in the gap (7) count as at its edge. That missed our pass mark, since it often mistook the change from one guest to another. It gave no value for 3 more. As it's run here, 27 levels of 3d metals were 0.44 eV from measured ones on average, or 51% of their mean depth. We count that as a miss. Any that it didn't find in the gap (7) count as at its edge. It gave no value for 3 more, which may be the harder ones. The tests of the method as it's run here weren't blind: the calculation, and our rules for which values count, were refined after results on those cases had been seen, though nothing was fitted to them."}, "values": {"stable_charges": null, "transition_levels": null}}}, "agreement": "No functional gave this defect settled charges or levels, so there are none to compare. At a charge of +3 the two hybrids ended in different structures. Each tried the other's only where its notes say so, and no value of r²SCAN's comes from either. At a charge of +3 their spins differ, with a net moment of 0 μB in r²SCAN, 2 μB in HSE06 and 2 μB in DD-RSH-CAM. At a charge of +2 their spins differ, with a net moment of 1 μB in r²SCAN, 1 μB in HSE06 and 7 μB in DD-RSH-CAM. At a charge of +1 their spins differ, with a net moment of 2 μB in r²SCAN, 2 μB in HSE06 and 6 μB in DD-RSH-CAM.", "explaining_quantities": {"about": "These are for the first supercell, and the charges that came out stable, except those whose energy is only an estimate. Each functional relaxes from the last one's structure, and stops once it's predicted to gain under 8 meV more (16 in r²SCAN, after its first step), so distances may be a few hundredths of an Å off its own minimum, or still the last one's. One k-point can split bonds that should be equal, by as much as 6% for a soft centre in a narrow gap, and so a splitting of that size doesn't show a real distortion. A guest's move off its site may be false too. Orbitals are Kohn–Sham ones at the supercell's one k-point, which misses the band edges, and count from that functional's own valence-band top with no correction for the cell's charge, so they aren't transition levels. The nearest atoms needn't all be bonded.", "host_band_edges_on_r²SCAN's_structure_with_the_mean_potentials_aligned": {"r²SCAN": {"valence_band_top_eV": 0.0, "conduction_band_bottom_eV": 5.23}, "HSE06": {"valence_band_top_eV": -0.82, "conduction_band_bottom_eV": 5.63}}, "r²SCAN": {"moments_and_shares": "within VASP's atomic spheres", "nearest_atoms_of_the_replaced_atom_Å": {"O": [1.62, 1.62, 1.62, 1.62]}, "by_charge": {"+2": {"is_settled": false, "nearest_atoms_Å": {"O": [1.66, 1.66, 1.66, 1.66]}, "guest_off_its_site_Å": 0.0, "largest_move_of_a_host_atom_Å": 0.1, "the_cell's_moment_μB": 1, "moment_on_the_guest_μB": 0.31, "highest_filled_orbital": {"eV": -0.05, "percent_on_the_guest": 0}, "lowest_empty_orbital": {"eV": 0.03, "percent_on_the_guest": 35}}, "+1": {"is_settled": false, "nearest_atoms_Å": {"O": [1.69, 1.69, 1.69, 1.69]}, "guest_off_its_site_Å": 0.0, "largest_move_of_a_host_atom_Å": 0.11, "the_cell's_moment_μB": 2, "moment_on_the_guest_μB": 1.21, "highest_filled_orbital": {"eV": -0.01, "percent_on_the_guest": 56}, "lowest_empty_orbital": {"eV": 0.74, "percent_on_the_guest": 53}}, "0": {"is_settled": false, "nearest_atoms_Å": {"O": [1.75, 1.75, 1.75, 1.75]}, "guest_off_its_site_Å": 0.0, "largest_move_of_a_host_atom_Å": 0.14, "the_cell's_moment_μB": 5, "moment_on_the_guest_μB": 3.16, "highest_filled_orbital": {"eV": 0.23, "percent_on_the_guest": 35}, "lowest_empty_orbital": {"eV": 1.68, "percent_on_the_guest": 75}}, "-1": {"is_settled": false, "nearest_atoms_Å": {"O": [1.8, 1.8, 1.8, 1.8]}, "guest_off_its_site_Å": 0.0, "largest_move_of_a_host_atom_Å": 0.2, "the_cell's_moment_μB": 4, "moment_on_the_guest_μB": 2.95, "highest_filled_orbital": {"eV": 1.69, "percent_on_the_guest": 75}, "lowest_empty_orbital": {"eV": 2.39, "percent_on_the_guest": 80}}, "-2": {"is_settled": false, "nearest_atoms_Å": {"O": [1.86, 1.85, 1.85, 1.85]}, "guest_off_its_site_Å": 0.0, "largest_move_of_a_host_atom_Å": 0.26, "the_cell's_moment_μB": 3, "moment_on_the_guest_μB": 2.54, "highest_filled_orbital": {"eV": 3.11, "percent_on_the_guest": 86}, "lowest_empty_orbital": {"eV": 5.17, "percent_on_the_guest": 61}}}}, "HSE06": {"moments_and_shares": "Hirshfeld's and Voronoi's, in our DFT code", "nearest_atoms_of_the_replaced_atom_Å": {"O": [1.62, 1.62, 1.62, 1.62]}, "by_charge": {"+3": {"is_settled": false, "nearest_atoms_Å": {"O": [1.74, 1.74, 1.96, 1.97]}, "guest_off_its_site_Å": 1.7, "largest_move_of_a_host_atom_Å": 0.95, "the_cell's_moment_μB": 2, "moment_on_the_guest_μB": 3.05, "highest_filled_orbital": {"eV": -0.03, "percent_on_the_guest": 0}, "lowest_empty_orbital": {"eV": 2.85, "percent_on_the_guest": 0}}, "0": {"is_settled": false, "nearest_atoms_Å": {"O": [1.74, 1.74, 1.74, 1.74]}, "guest_off_its_site_Å": 0.0, "largest_move_of_a_host_atom_Å": 0.12, "the_cell's_moment_μB": 5, "moment_on_the_guest_μB": 3.28, "highest_filled_orbital": {"eV": 0.07, "percent_on_the_guest": 0}, "lowest_empty_orbital": {"eV": 3.05, "percent_on_the_guest": 61}}, "-1": {"is_settled": false, "nearest_atoms_Å": {"O": [1.8, 1.8, 1.8, 1.8]}, "guest_off_its_site_Å": 0.0, "largest_move_of_a_host_atom_Å": 0.2, "the_cell's_moment_μB": 4, "moment_on_the_guest_μB": 3.1, "highest_filled_orbital": {"eV": 0.92, "percent_on_the_guest": 38}, "lowest_empty_orbital": {"eV": 4.25, "percent_on_the_guest": 78}}, "-2": {"is_settled": false, "nearest_atoms_Å": {"O": [1.87, 1.87, 1.87, 1.87]}, "guest_off_its_site_Å": 0.0, "largest_move_of_a_host_atom_Å": 0.27, "the_cell's_moment_μB": 3, "moment_on_the_guest_μB": 2.61, "highest_filled_orbital": {"eV": 2.34, "percent_on_the_guest": 78}, "lowest_empty_orbital": {"eV": 6.48, "percent_on_the_guest": 1}}}}, "DD-RSH-CAM": {"moments_and_shares": "Hirshfeld's and Voronoi's, in our DFT code", "nearest_atoms_of_the_replaced_atom_Å": {"O": [1.62, 1.62, 1.62, 1.62]}, "by_charge": {"+3": {"is_settled": false, "nearest_atoms_Å": {"O": [1.76, 1.78, 1.96, 2.02]}, "guest_off_its_site_Å": 1.71, "largest_move_of_a_host_atom_Å": 1.22, "the_cell's_moment_μB": 2, "moment_on_the_guest_μB": 3.32, "highest_filled_orbital": {"eV": 0.04, "percent_on_the_guest": 1}, "lowest_empty_orbital": {"eV": 4.78, "percent_on_the_guest": 0}}, "0": {"is_settled": false, "nearest_atoms_Å": {"O": [1.73, 1.73, 1.73, 1.73]}, "guest_off_its_site_Å": 0.0, "largest_move_of_a_host_atom_Å": 0.12, "the_cell's_moment_μB": 5, "moment_on_the_guest_μB": 3.56, "highest_filled_orbital": {"eV": 0.16, "percent_on_the_guest": 1}, "lowest_empty_orbital": {"eV": 5.35, "percent_on_the_guest": 67}}, "-1": {"is_settled": false, "nearest_atoms_Å": {"O": [1.8, 1.8, 1.8, 1.8]}, "guest_off_its_site_Å": 0.0, "largest_move_of_a_host_atom_Å": 0.21, "the_cell's_moment_μB": 4, "moment_on_the_guest_μB": 3.35, "highest_filled_orbital": {"eV": 0.43, "percent_on_the_guest": 14}, "lowest_empty_orbital": {"eV": 6.99, "percent_on_the_guest": 76}}, "-2": {"is_settled": false, "nearest_atoms_Å": {"O": [1.88, 1.88, 1.88, 1.88]}, "guest_off_its_site_Å": 0.0, "largest_move_of_a_host_atom_Å": 0.28, "the_cell's_moment_μB": 3, "moment_on_the_guest_μB": 2.73, "highest_filled_orbital": {"eV": 1.46, "percent_on_the_guest": 55}, "lowest_empty_orbital": {"eV": 7.99, "percent_on_the_guest": 0}}, "-3": {"is_settled": false, "nearest_atoms_Å": {"O": [1.88, 1.88, 1.88, 1.88]}, "guest_off_its_site_Å": 0.01, "largest_move_of_a_host_atom_Å": 0.29, "the_cell's_moment_μB": 2, "moment_on_the_guest_μB": 2.73, "highest_filled_orbital": {"eV": 5.93, "percent_on_the_guest": 0}, "lowest_empty_orbital": {"eV": 8.02, "percent_on_the_guest": 0}}}}}, "structure": {"host": {"relaxed_in": "r²SCAN", "relaxed_by": "our DFT code", "origin_choice": 2, "cell": {"a": 6.623, "c": 5.988}, "sites": [["Zr", "4a", 0, 0.75, 0.125], ["Si", "4b", 0, 0.25, 0.375], ["O", "16h", 0, 0.066, 0.1958]], "starting_structure": "a measured one from the Crystallography Open Database"}, "defect_in_r²SCAN": {"supercell_vectors_Å": [[6.623, -6.623, 5.988], [6.623, 6.623, 5.988], [-6.623, -6.623, 5.988]], "the_16_nearest_atoms_from_the_guest_by_charge_Å": {"+2, not settled": [["O", 0.0, -1.23, -1.12], ["O", -1.23, 0.0, 1.11], ["O", 1.23, -0.01, 1.12], ["O", 0.0, 1.23, -1.12], ["Zr", 0.0, 0.0, -3.08], ["Zr", 0.0, 0.0, 3.09], ["O", 0.0, 2.06, 2.56], ["O", 2.07, 0.0, -2.56], ["O", 0.0, -2.07, 2.56], ["O", -2.07, 0.0, -2.56], ["O", 1.21, -3.29, 0.42], ["O", 3.29, 1.21, -0.41], ["O", -1.21, -3.29, 0.41], ["O", -3.29, 1.21, -0.42], ["O", -1.21, 3.29, 0.41], ["O", 1.21, 3.29, 0.41]], "+1, not settled": [["O", 0.0, -1.21, -1.18], ["O", -1.21, 0.0, 1.18], ["O", 0.0, 1.21, -1.18], ["O", 1.21, 0.0, 1.18], ["Zr", 0.0, 0.0, -3.07], ["Zr", 0.0, 0.0, 3.07], ["O", 0.0, 2.08, 2.58], ["O", 2.08, 0.0, -2.58], ["O", 0.0, -2.08, 2.58], ["O", -2.08, 0.0, -2.58], ["O", 3.28, 1.21, -0.41], ["O", 1.21, -3.28, 0.41], ["O", -3.28, 1.21, -0.41], ["O", 3.28, -1.21, -0.41], ["O", -3.28, -1.21, -0.41], ["O", -1.21, -3.28, 0.41]], "0, not settled": [["O", 0.0, -1.29, -1.19], ["O", -1.29, 0.0, 1.19], ["O", 0.0, 1.29, -1.19], ["O", 1.29, 0.0, 1.19], ["Zr", 0.0, 0.0, -3.03], ["Zr", 0.0, 0.0, 3.03], ["O", 0.0, 2.09, 2.57], ["O", 2.09, 0.0, -2.57], ["O", 0.0, -2.09, 2.57], ["O", -2.09, 0.0, -2.57], ["O", 3.3, 1.22, -0.42], ["O", -3.3, 1.22, -0.42], ["O", 1.22, 3.3, 0.42], ["O", 1.22, -3.3, 0.42], ["O", 3.3, -1.22, -0.42], ["O", -1.22, -3.3, 0.42]], "-1, not settled": [["O", -1.3, 0.05, 1.24], ["O", 0.05, -1.3, -1.24], ["O", -0.05, 1.3, -1.24], ["O", 1.3, -0.05, 1.24], ["Zr", 0.0, 0.0, -3.0], ["Zr", 0.0, 0.0, 3.0], ["O", 0.01, 2.1, 2.58], ["O", -0.01, -2.1, 2.58], ["O", -2.11, -0.01, -2.58], ["O", 2.1, 0.01, -2.58], ["O", 3.29, 1.22, -0.42], ["O", 1.22, 3.29, 0.42], ["O", -1.22, -3.29, 0.42], ["O", -3.3, -1.22, -0.42], ["O", 1.22, -3.3, 0.43], ["O", 3.3, -1.22, -0.43]], "-2, not settled": [["O", 0.0, -1.31, -1.31], ["O", -1.31, 0.0, 1.31], ["O", 0.0, 1.32, -1.31], ["O", 1.32, 0.0, 1.31], ["Zr", 0.0, 0.0, 2.99], ["Zr", 0.0, 0.0, -2.99], ["O", -2.12, 0.0, -2.59], ["O", 0.0, -2.12, 2.59], ["O", 0.0, 2.12, 2.59], ["O", 2.12, 0.0, -2.59], ["O", -1.22, -3.29, 0.43], ["O", 3.29, 1.22, -0.43], ["O", -3.29, -1.22, -0.43], ["O", 1.22, 3.29, 0.43], ["O", -3.29, 1.23, -0.43], ["O", 1.23, -3.29, 0.43]]}}}, "notes": {"on all the methods": ["Charges from +3 to −3 were calculated, in a supercell of 96 atoms whose images lie 11.1 Å apart. There, at one mean-value k-point, away from Γ, VASP relaxed 37 defect structures with PBEsol, and then, with r²SCAN, the best at each charge that the defect held. A relaxation stops, often at its first step in the second functional, once it is predicted to gain under 4 meV more in the first or 8 meV in the second (16 after its first step), and that gain is counted. One that runs out of steps may have up to 50 meV left. The size correction (after Kumagai and Oba) uses a static permittivity of 11.9 to 12.6 by axis.", "Only the nearest neighbours are listed, so longer bonds may be left out.", "Every value leaves out spin–orbit coupling, which in r²SCAN hardly changes the host's gap.", "The host was relaxed with its symmetry kept. On a coarser k-mesh that both codes took, VASP's gap with the supercell's PAW files differs from our DFT code's in HSE06 by +0.007 eV (+0.1%), and in DD-RSH-CAM by +0.024 eV (+0.3%).", "DD-RSH-CAM's share of exact exchange comes from the electronic permittivity in r²SCAN, and wasn't made self-consistent. Fitted to the screening in the random-phase approximation on r²SCAN's bands, its inverse range is 1.47 Å⁻¹.", "The search can miss a lower structure. In the quickest 59 settled defects of a random sample, twelve further random starting structures at each charge that they held lowered the least energy at some Fermi level by over 0.1 eV in 8, in r²SCAN's first supercell, and by up to 1.3 eV (26% of that gap). This record's search had no such random structures.", "To scale any error here, 0.1 eV is 1.6% of this crystal's gap in HSE06. The tests and other runs of ours that the methods' notes cite mostly used earlier builds of the programs."], "on r²SCAN": ["The band edges are HSE06's, by our DFT code, 6.4 eV apart, with the top placed by VASP. Aligned by the mean electrostatic potential, HSE06's valence-band top lies 0.82 eV below r²SCAN's, and its conduction-band bottom 0.40 eV above r²SCAN's, whose gap is 5.23 eV with the supercell's settings. Unless it is said below, a deep level stays put while those edges move, so its depth changes by that edge's shift.", "The defect's levels aren't settled, since at a charge of −2 a run didn't finish or didn't settle.", "The study goes on without counting those runs of the defect, so none of the numbers below is settled. As the Fermi level rises through the gap, the defect's charge goes from +2 to +1, then 0, then −1, then −2. (+2/+1) lies 0.42 eV above the valence-band top and 6.02 eV below the conduction-band bottom. (+1/0) lies 1.16 eV above the valence-band top and 5.28 eV below the conduction-band bottom. (0/−1) lies 2.60 eV above the valence-band top and 3.85 eV below the conduction-band bottom. (−1/−2) lies 3.87 eV above the valence-band top and 2.58 eV below the conduction-band bottom.", "At a charge of −1, with four unpaired electrons and 77% of the atoms' spin on one Co, it has 4 O at 1.80 Å, where Si had 4 O at 1.62 Å. At a charge of −2, with three unpaired electrons and 87% of the atoms' spin on one Co, it has 4 O at 1.85 Å, where Si had 4 O at 1.62 Å. At a charge of 0, with five unpaired electrons and 66% of the atoms' spin on one Co, it has 4 O at 1.75 Å, where Si had 4 O at 1.62 Å. At a charge of +1, with two unpaired electrons and 63% of the atoms' spin on one Co, it has 4 O at 1.69 Å, where Si had 4 O at 1.62 Å. At a charge of +2, with one unpaired electron and 31% of the atoms' spin on one Co, it has 4 O at 1.66 Å, where Si had 4 O at 1.62 Å.", "Formation energy, not settled: 1.38 eV with the Fermi level in mid-gap (0.41 eV at the valence-band top and −4.43 eV at the conduction-band bottom), under the conditions of growth that favour the defect most, with chemical potentials, counted from the elements at 0 K, of −1.77 eV for Co and −7.11 eV for Si, in equilibrium with O₂ gas at 1000 K and 1 bar, solid Co₃O₄ from the Materials Project and solid ZrO₂ from the Materials Project. Where the energy is below zero, the defect would form until it had moved the Fermi level.", "At a charge of 0 the defect can capture an electron from the conduction-band bottom, which frees 3.85 eV. Its luminescence isn't settled, since its levels aren't, so these numbers are only for information. The atoms then move, by 1.3 amu^½ Å in mass-weighted distance, and give 0.84 eV to phonons, so the emission peaks at 3.01 eV. Of that relaxation, 0.35 eV is the correction for the cell's size, mostly for the ions' polarisation beyond it. The motion and its forces are only those within the cell. By the forces that set off that motion, the phonons' mean energy is 83 meV, and so the Huang–Rhys factor is 10. That makes the band 0.62 eV wide at half its height in the cold, and 0.65 eV at 300 K. The two states' parabolas cross 2.7 eV up, which is the classical barrier to capture without light. Any error in HSE06's gap passes into these energies.", "At a charge of +2 and −2 at least one starting structure didn't settle, or moved atoms too far out for this cell, and is left out. Where Co has a partly filled d or f shell, its levels are less sure, since r²SCAN misplaces such a shell. The spin isn't settled, since with four unpaired electrons the charge of +1 lies only about 0.07 eV higher than with two. At a charge of +3 a state with two unpaired electrons lay lowest in PBEsol, but had some of its charge in a band. So the one that was kept, with no unpaired electrons, may be an excited state, and that charge more stable than it seems.", "The chemical potentials rest on energies at 0 K in r²SCAN, by our DFT code, of the elements, the host and any competing phases, each relaxed within its symmetry and searched for lower magnetic states in small cells. Those phases were picked from lists of known and predicted crystals by earlier calculations and learned potentials' estimates, so one may have been missed. Unmeasured cells that seem to be only the host with a little of the guest weren't counted."], "on HSE06": ["The defect's levels aren't settled, since at a charge of −2 a run didn't finish or didn't settle. The study goes on without counting those runs of the defect, so none of the numbers below is settled.", "Our DFT code then relaxed the perfect cell and 15 of the defect's structures in HSE06, on the same lattice. The perfect cell's atoms moved by up to 0.01 Å, which gained 0.02 eV, and the defect's structures were given the same moves beforehand. The valence-band top and the gap of 6.46 eV are HSE06's by our DFT code for the crystal's own cell, whose atoms were relaxed likewise, but on a k-mesh and with its symmetry kept. That widened the gap by 0.01 eV.", "At each structure's end our DFT code searched for a lower electronic state, with the net spin free. The atoms were held in that search, so it can miss a state that is lower only once they have moved. For the states that count it found none more than 0.03 eV lower.", "At a charge of +3 the defect was also relaxed from the structure and spin that it has in DD-RSH-CAM, which gave the state that counts, whose gain on relaxing is from there. At a charge of +2 the defect was also relaxed from the structure and spin that it has in DD-RSH-CAM, which gave no clearly lower state that it holds tightly. At a charge of +1 the defect was also relaxed from the structure and spin that it has in DD-RSH-CAM, which gave no clearly lower state that it holds tightly. At a charge of −3 the defect was also relaxed from the structure and spin that it has in DD-RSH-CAM, which gave no clearly lower state that it holds tightly.", "As the Fermi level rises through the gap, the defect's charge goes from +3 to 0, then −1, then −2. (+3/0) lies 0.88 eV above the valence-band top and 5.58 eV below the conduction-band bottom. It takes more than one electron at once (negative U), and there the charge +2 lies 1.41 eV higher and +1 lies 0.33 eV higher. (0/−1) lies 1.95 eV above the valence-band top and 4.51 eV below the conduction-band bottom. (−1/−2) lies 3.60 eV above the valence-band top and 2.86 eV below the conduction-band bottom.", "Counting from the valence-band top, the study from r²SCAN's energies, in HSE06's gap of 6.45 eV on r²SCAN's structure, has (+2/+1) at 0.42 eV; (+1/0) at 1.16 eV; (0/−1) at 2.60 eV; (−1/−2) at 3.87 eV.", "At a charge of −1, with four unpaired electrons and 78% of the atoms' spin on one Co, it has 4 O at 1.80 Å, where Si had 4 O at 1.62 Å. At a charge of 0, with five unpaired electrons and 66% of the atoms' spin on one Co, it has 4 O at 1.74 Å, where Si had 4 O at 1.62 Å. At a charge of −2, with three unpaired electrons and 87% of the atoms' spin on one Co, it has 4 O at 1.87 Å, where Si had 4 O at 1.62 Å. At a charge of +3, with two unpaired electrons and 52% of the atoms' spin on one Co, it has 4 O at 1.74 to 1.97 Å, where Si had 4 O at 1.62 Å (of which 2 O are now 2.90 Å away), and lies 1.7 Å off the site, and 2 O atoms have moved 0.7 to 1.0 Å off their sites, and two O have formed a bond of 1.18 Å.", "The defect's own relaxation in HSE06 gained 1.63 eV at +3, 0.10 eV at +2, 0.04 eV at +1, 0.01 eV at 0, 0.02 eV at −1, 0.02 eV at −2 and 0.07 eV at −3.", "At a charge of −2 the defect can capture a hole from the valence-band top, which frees 3.60 eV. Its luminescence isn't settled, since its levels aren't, so these numbers are only for information. The atoms then move, by 1.1 amu^½ Å in mass-weighted distance, and give 0.91 eV to phonons, so the emission peaks at 2.69 eV. Of that relaxation, 0.34 eV is the correction for the cell's size, mostly for the ions' polarisation beyond it. The motion and its forces are only those within the cell. By the forces that set off that motion, the phonons' mean energy is 94 meV, and so the Huang–Rhys factor is 9.7. That makes the band 0.69 eV wide at half its height in the cold, and 0.71 eV at 300 K. The two states' parabolas cross 2.0 eV up, which is the classical barrier to capture without light. Any error in HSE06's gap passes into these energies.", "At a charge of +2 and −2 at least one starting structure didn't settle, or moved atoms too far out for this cell, and is left out. Where Co has a partly filled d or f shell, its levels are less sure, since its starting structures and spins come from semilocal functionals, and a hybrid too can misplace such a shell.", "No charge more positive than +3 was calculated, though it may reach one, so a level may be missing, and the formation energy too high."], "on DD-RSH-CAM": ["The defect's levels aren't settled, since at a charge of −2 a run didn't finish or didn't settle. The study goes on without counting those runs of the defect, so none of the numbers below is settled.", "Our DFT code then relaxed the perfect cell and 13 of the defect's structures in DD-RSH-CAM, on the same lattice. The perfect cell's atoms moved by up to 0.01 Å, which gained 0.13 eV, and the defect's structures were given the same moves beforehand. The valence-band top and the gap of 8.00 eV are DD-RSH-CAM's by our DFT code for the crystal's own cell, whose atoms were relaxed likewise, but on a k-mesh and with its symmetry kept. That narrowed the gap by 0.01 eV. DD-RSH-CAM's share of exact exchange falls from 100% at short range to 26% at long range, which is the inverse of the crystal's electronic permittivity, and is half way between at 0.3 Å. Where a band edge is made of d levels whose shell isn't full, DD-RSH-CAM's gap can be far too wide: by 1 to 3 eV in the monoxides from MnO to NiO (Liu et al., 2020, J. Phys.: Condens. Matter 32, 015502). In our tests it is 0.7 eV too wide in TiO₂, whose shell is empty, and in LiCoO₂, whose cobalt has no moment, it is 6.5 eV where HSE06 gives 4.2.", "At each structure's end our DFT code searched for a lower electronic state, with the net spin free. The atoms were held in that search, so it can miss a state that is lower only once they have moved. At a charge of +3 the state that counts is that search's, with two unpaired electrons, and lies 1.32 eV below the state with no net spin from which the search began, which is part of its gain on relaxing. At a charge of +2 the state that counts is that search's, with seven unpaired electrons, and lies 1.06 eV below the state with one unpaired electron from which the search began, which is part of its gain on relaxing. At a charge of +1 the state that counts is that search's, with six unpaired electrons, and lies 0.17 eV below the state with four unpaired electrons from which the search began, which is part of its gain on relaxing.", "At a charge of +3 the defect was also relaxed from the structure and spin that it has in HSE06, which gave the state that counts, whose gain on relaxing is from there. At a charge of +1 the defect was also relaxed from the structure and spin that it has in HSE06, which gave no clearly lower state that it holds tightly.", "As the Fermi level rises through the gap, the defect's charge goes from +3 to 0, then −1, then −2, then −3. (+3/0) lies 2.14 eV above the valence-band top and 5.86 eV below the conduction-band bottom. It takes more than one electron at once (negative U), and there the charge +2 lies 1.22 eV higher and +1 lies 0.22 eV higher. (0/−1) lies 2.15 eV above the valence-band top and 5.85 eV below the conduction-band bottom. (−1/−2) lies 4.55 eV above the valence-band top and 3.45 eV below the conduction-band bottom. (−2/−3) lies 7.59 eV above the valence-band top and 0.40 eV below the conduction-band bottom.", "Counting from the valence-band top, the study from r²SCAN's energies, in HSE06's gap of 6.4 eV, has (+2/+1) at 0.42 eV; (+1/0) at 1.16 eV; (0/−1) at 2.60 eV; (−1/−2) at 3.87 eV. That puts (+2/+1) 6.02 eV, (+1/0) 5.28 eV, (0/−1) 3.85 eV and (−1/−2) 2.58 eV below HSE06's conduction-band bottom.", "At a charge of −1, with four unpaired electrons and 84% of the atoms' spin on one Co, it has 4 O at 1.80 Å, where Si had 4 O at 1.62 Å. At a charge of 0, with five unpaired electrons and 71% of the atoms' spin on one Co, it has 4 O at 1.73 Å, where Si had 4 O at 1.62 Å. At a charge of −2, with three unpaired electrons and 91% of the atoms' spin on one Co, it has 4 O at 1.88 Å, where Si had 4 O at 1.62 Å. At a charge of −3, with two unpaired electrons and 69% of the atoms' spin on one Co, it has 4 O at 1.88 Å, where Si had 4 O at 1.62 Å. At a charge of +3, with two unpaired electrons and 56% of the atoms' spin on one Co, it has 4 O at 1.76 to 2.02 Å, where Si had 4 O at 1.62 Å (of which 2 O are now 2.80 to 3.01 Å away), and lies 1.7 Å off the site, and one O atom has moved 1.2 Å off its site, and two O have formed a bond of 1.16 Å.", "The defect's own relaxation in DD-RSH-CAM gained 2.82 eV at +3, 3.75 eV at +2, 1.59 eV at +1, 0.03 eV at 0, 0.04 eV at −1, 0.10 eV at −2 and 0.77 eV at −3.", "At a charge of −2 the defect can capture a hole from the valence-band top, which frees 4.55 eV. Its luminescence isn't settled, since its levels aren't, so these numbers are only for information. The atoms then move, by 1.3 amu^½ Å in mass-weighted distance, and give 1.05 eV to phonons, so the emission peaks at 3.50 eV. Of that relaxation, 0.34 eV is the correction for the cell's size, mostly for the ions' polarisation beyond it. The motion and its forces are only those within the cell. By the forces that set off that motion, the phonons' mean energy is 96 meV, and so the Huang–Rhys factor is 11. That makes the band 0.75 eV wide at half its height in the cold, and 0.77 eV at 300 K. The two states' parabolas cross 2.9 eV up, which is the classical barrier to capture without light. Any error in DD-RSH-CAM's gap passes into these energies.", "At a charge of +2 and −2 at least one starting structure didn't settle, or moved atoms too far out for this cell, and is left out. Where Co has a partly filled d or f shell, its levels are less sure, since its starting structures and spins come from semilocal functionals, and a hybrid too can misplace such a shell.", "No charge more positive than +3 was calculated, though it may reach one, so a level may be missing, and the formation energy too high."]}, "run_times": ["HSE06 single point, with a search for lower states, in our DFT code, 2 runs (96 atoms): 1,209 to 2,021 s each on 8 vCPUs (Intel Xeon).", "HSE06 relaxation, with a search for lower states, in our DFT code, 17 runs (96 atoms): 445 to 6,940 s each on 8 vCPUs (AMD EPYC, Intel Xeon).", "HSE06 band edges of the host in our DFT code (12 atoms): 14 s on 16 vCPUs (AMD EPYC).", "HSE06 relaxation of the host's own cell in our DFT code (12 atoms): 37 s on 8 vCPUs (Intel Xeon).", "HSE06 band edges of the host in our DFT code (12 atoms): 145 s on 8 vCPUs (Intel Xeon).", "DD-RSH-CAM single point, with a search for lower states, in our DFT code, 2 runs (96 atoms): 566 to 1,357 s each on 8 vCPUs (AMD EPYC).", "DD-RSH-CAM relaxation, with a search for lower states, in our DFT code, 14 runs (96 atoms): 405 to 31,299 s each on 8 vCPUs (AMD EPYC, Intel Xeon).", "DD-RSH-CAM band edges of the host in our DFT code (12 atoms): 18 s on 16 vCPUs (AMD EPYC).", "DD-RSH-CAM relaxation of the host's own cell in our DFT code (12 atoms): 68 s on 8 vCPUs (AMD EPYC).", "DD-RSH-CAM band edges of the host in our DFT code (12 atoms): 216 s on 8 vCPUs (Intel Xeon)."]}